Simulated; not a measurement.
{"formula": "Y4RhSn", "space_group": "C2/c", "property": "magnetic ground state among collinear orders", "method": {"name": "r²SCAN", "program": "dft", "known_error": "On metals with no moment on V to Ni or in an f shell in our tests, it told rightly whether a magnet has a net moment or is an antiferromagnet in 4 of 7, gave moments to 7 of 18 that have no magnetic order, and made weak magnets' moments several times too large. Its competing phases and elements may have used any of our builds. Put on one zero, their energies agreed within 0.13 meV per atom in nine of ten, but about one magnetic run in fifty ended in another state."}, "notes": ["The moments are spins alone, and a site's is that within a sphere whose radius is about 0.4 of its atom's shortest bond.", "A label such as Y2 counts that element's sites, in the structure's order.", "The values with spin–orbit coupling rest on a further run, with no atom moved and the spins started along c. All the others leave it out."], "caution": "Some of these results are doubtful; see the notes after them.", "values": {"magnetic_order": "ferromagnetic", "kind_of_order_is_decided_in_this_method": false, "net_moment_μB_per_formula_unit": 0.25, "magnetisation_T": 0.018, "site_moments_μB": {"Y2": 0.03, "Rh": -0.06}, "spin_polarisation_at_fermi_level_percent": -15, "with_spin_orbit": {"net_spin_moment_μB_per_formula_unit": 0.36}, "without_it_on_the_same_k_points": {"net_spin_moment_μB_per_formula_unit": 0.36}, "list_of_orders": [{"order": "parallel spins", "energy_meV_per_magnetic_atom": -3.1}, {"order": "no moments", "energy_meV_per_magnetic_atom": 5.8}]}, "structure": {"cell": {"a": 8.954, "b": 13.604, "c": 6.134, "beta": 116.78}, "sites": [["Y", "8f", 0.1134, 0.1766, 0.0749], ["Y", "8f", 0.2184, 0.4318, 0.3281], ["Rh", "4e", 0, 0.0008, 0.25], ["Sn", "4e", 0, 0.6269, 0.25]], "relaxed_in": "r²SCAN", "starting_structure": "a calculated one from the Alexandria database"}, "ground_state": {"method": "r²SCAN", "program": "dft", "energy_above_hull_meV_per_atom": 91}, "notes_on_the_results": {"notes": ["By their coarse meshes of k-points, the list's energies can be several meV off.", "The polarisation is averaged over about 0.1 eV, and is negative since it favours the minority spin.", "The magnetic order is undecided, since a rougher run with opposed spins, which are slight within the atomic spheres, ended near or below parallel spins and wasn't followed up. The values are for the lowest of the other states. DFT often gives a metal weak moments that the real one lacks, so this one's may not be real.", "No state is clearly lower than this one, of those found from nine collinear starts. The list's distances and energies, per magnetic atom, are from rougher runs with fewer k-points, on the structure relaxed from parallel spins. With the two compared states relaxed and with the full k-points, the best other state lies 6.9 meV per magnetic atom higher. The list leaves out further states, from +2.8 up. One rougher run, whose opposed spins are slight within the atomic spheres, ended 3.1 meV per magnetic atom above parallel spins, and isn't counted among the other states. So parallel spins may lead by less or not at all. The atoms that count as magnetic here are half of the Y and all of the Rh.", "Its bands have no values with spin–orbit coupling, which may change them markedly.", "The electrons can settle in several states here, whose bands differ. The runs for the bands were checked against the state that gives the energy, by their energy and their gap on its k-mesh.", "A further start on the same structure and k-points, with the DFT code's light search for a lower state, ended at the same energy, as far as two builds can be compared. That search tries few states, and is no full test of this one's stability, so there may be a lower one, with other bands."]}}